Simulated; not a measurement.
{"formula": "AgNbWO6", "space_group": "P-31c", "property": "relaxed structure and formation energy", "method": {"name": "r²SCAN", "program": "dft", "known_error": "On oxides and halides in our tests, it missed measured formation enthalpies by 0.07 eV per atom and volumes by 1% on average. Its competing phases and elements may have used any of our builds. Put on one zero, their energies agreed within 0.13 meV per atom in nine of ten, but about one magnetic run in fifty ended in another state."}, "notes": ["A learned potential took the relaxation's first steps, and DFT finished it. No distortion of lower symmetry was looked for, except any that an order of spins or orbitals brings, so the crystal may be unstable against one.", "The values with spin–orbit coupling rest on a further run, with no atom moved. All the others leave it out.", "The hull is built from a list of measured and predicted phases of these elements, in the same method. Most of those were relaxed by a learned potential and then loosely by DFT, which in a few left the potential's cell as it was.", "In our tests the cohesive energies of 22 transition metals missed by 0.4 eV per atom on average, and a compound carries its elements' errors in proportion.", "The formation energy is relative to fcc Ag, bcc Nb, bcc W and O₂ molecules.", "Our list of phases has no other structure of this formula, so none was compared.", "r²SCAN puts Cu's and Ag's filled d levels too high, so such a compound's gap is typically 0.8 to 1.5 eV too narrow, and can close.", "With spin–orbit coupling a gap in r²SCAN is usually too narrow, so it needn't be nearer the real one than the gap without."], "structure": {"cell": {"a": 5.236, "c": 9.983}, "sites": [["Ag", "2b", 0, 0, 0], ["Nb", "2c", "1/3", "2/3", 0.25], ["W", "2d", "2/3", "1/3", 0.25], ["O", "12i", 0.0094, 0.3857, 0.6424]], "relaxed_in": "r²SCAN", "before_relaxation": {"source": "a calculated one from the Alexandria database", "space_group": "P-31c", "cell": {"a": 5.325, "c": 10.317}, "sites": [["Ag", "2b", 0, 0, 0], ["Nb", "2c", "1/3", "2/3", 0.25], ["W", "2d", "2/3", "1/3", 0.25], ["O", "12i", 0.0091, 0.3841, 0.6443]]}}, "values": {"formation_energy_eV_per_atom": -2.128, "energy_above_hull_meV_per_atom": 64, "cohesive_energy_eV_per_atom": 5.94, "band_gap_eV": 1.85, "gap_is_direct": false, "least_direct_gap_eV": 1.98, "density_g_per_cm3": 6.74, "volume_Å3_per_atom": 13.17, "magnetic_order": "none", "formation_energy_with_spin_orbit_eV_per_atom": -2.121, "band_gap_with_spin_orbit_eV": 1.73, "least_direct_gap_with_spin_orbit_eV": 1.87, "dimensions_of_bonding": 3, "is_polar": false, "nearest_neighbours_Å": {"W–O": 1.92, "Nb–O": 1.99, "Ag–O": 2.45}, "neighbours": {"Ag": "6 O at 2.45 Å [AgO₆ octahedron]", "Nb": "6 O at 1.99 Å [NbO₆ octahedron, angles 77 to 97°]", "W": "6 O at 1.92 Å [WO₆ octahedron, angles 80 to 97°]", "O": "1 W at 1.92 Å, 1 Nb at 1.99 Å (W–O–Nb 101°) and 1 Ag at 2.45 Å"}, "shortest_distances_of_other_pairs_Å": {"Nb–W": 3.02, "Ag–Nb": 3.92, "Ag–W": 3.92}, "lowest_mixture_of_other_formulas": [{"formula": "Ag2W2O7", "space_group": "P-1", "share_of_atoms": 0.564, "formation_energy_eV_per_atom": -1.746, "structure_is_from": "the Materials Project"}, {"formula": "Nb12WO33", "space_group": "C2", "share_of_atoms": 0.393, "formation_energy_eV_per_atom": -2.843, "structure_is_from": "the Materials Project"}, {"formula": "AgNbO3", "space_group": "C2/m", "share_of_atoms": 0.043, "formation_energy_eV_per_atom": -2.095, "structure_is_by_analogy": true}], "energy_above_that_mixture_meV_per_atom": 64}, "notes_on_the_results": {"notes": ["Through its 6 O, Ag shares corners with 6 Nb and 6 W. Through its 6 O, Nb shares edges with 3 W, and corners with 6 Ag. Through its 6 O, W shares edges with 3 Nb, and corners with 6 Ag.", "The AgNbO₃ in the mixture lies 15 meV per atom below a measured form, which is in space group Pbcm (COD 1100916).", "No moments survive from a start with parallel spins.", "The band gap is indirect, from M to a point near k = (0.65, −0.32, 0.49). The least direct gap lies at M. Here k is in the reciprocal axes of the conventional cell."]}, "run_times": {"relaxation_and_ground_state": ["The learned potential PET-MAD, first guess at the structure, which DFT may not use (18 atoms): 13 s on 4 vCPUs (AMD EPYC).", "r²SCAN single point, 3 runs (18 atoms): from 7 s (32 k-points) to 13 s (196 k-points) on 4 vCPUs (AMD EPYC), summing to 31 s.", "r²SCAN relaxation (18 atoms, 48 k-points, 7 steps): 15 s on 4 vCPUs (AMD EPYC).", "r²SCAN single point with band energies (18 atoms, 48 k-points, bands at 53 k-points): 7 s on 16 vCPUs (AMD EPYC).", "r²SCAN single point with band energies, 2 runs (18 atoms, 48 k-points): 11 s (bands at 30 k-points) and 13 s (bands at 21 k-points) on 4 vCPUs (AMD EPYC).", "r²SCAN+SOC single point with band energies, 2 runs (18 atoms, 32 k-points): 9 s (bands at 10 k-points) and 9 s (with a search for the band edges over many further k-points) on 16 vCPUs (AMD EPYC).", "Together these used 12 vCPU-minutes."]}}